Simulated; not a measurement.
{"formula": "Ga2GeO5", "space_group": "Cmcm", "property": "lattice thermal conductivity", "of": {"temperature_K": 600}, "method": {"name": "the phonons' Boltzmann equation with three-phonon, four-phonon and isotope scattering, and wave-like tunnelling between branches, on forces from r²SCAN", "program": "The DFT code, phono3py 4.13 and FourPhonon 1.3, with our own scripts for the force constants", "known_error": "In our tests near 300 K, some in PBEsol, crystals that were too anharmonic for this method or had imaginary modes came out at 0.3 to 4 times the measured value."}, "notes": ["The crystal is taken as perfectly ordered, and any mixing of its elements on one kind of site, as in a solid solution, would usually lower the conductivity, and greatly if their masses differ widely.", "An element's sites are numbered in the order in which the structure lists them.", "Wavevectors q are in the reciprocal axes of the conventional cell.", "The remaining notes are on the crystal's structure and ground state.", "The gap in r²SCAN is typically 20 to 30% too narrow, by our tests."], "caution": "Some of these results are doubtful; see the notes after them.", "structure": {"cell": {"a": 3.65, "b": 9.767, "c": 9.594}, "sites": [["Ga", "8f", 0, 0.133, 0.0678], ["Ge", "4c", 0, 0.8149, 0.25], ["O", "4c", 0, 0.2566, 0.25], ["O", "8f", 0, 0.0549, 0.6157], ["O", "8f", 0, 0.3112, 0.589]], "relaxed_in": "r²SCAN", "starting_structure": "a calculated one from the Alexandria database"}, "values": {"conductivity_W_per_m_K": null}, "ground_state": {"method": "r²SCAN", "program": "dft", "energy_above_hull_meV_per_atom": 56, "magnetic_order": "none"}, "notes_on_the_results": {"notes": ["The conductivity isn't settled, since at 600 K the calculated widths of its phonons are on average 12.5% of their frequencies, and we trust this perturbation theory only up to 8%. The fitted force constants give no imaginary phonon.", "The solution itself came to 2.62 W/(m K), as a mean over directions. That and the figures below may be far off, and count as no values. In our tests, crystals that were too anharmonic mostly came out at 0.4 to 0.9 times their measured conductivities, but CuI at 4 times. The force constants were fitted to the forces in 86 randomly displaced supercells, with Born charges found by perturbation theory with r²SCAN.", "By direction, the solution came to 2.44 W/(m K) along a, 2.49 along b and 2.94 along c.", "The heat capacity is 3.53 MJ/(m³ K). In displacements as large as classical thermal motion's, the cubic forces are 18% of the harmonic ones. The strongest bonds set that figure, which says little of a loosely held atom. Over all the modes, most of which carry little heat, the phonons' widths are on average 12.5% of their frequencies. Four-phonon collisions make 26% of the scattering of those that carry the heat.", "Half of the heat is carried by phonons below 80 cm⁻¹, and nine tenths below 433, in a spectrum that reaches 879. Half is carried by free paths of over 5.6 nm, in modes that hold 0.58% of the heat capacity. Half is carried by phonons that are faster than 3.3 km/s, and half by those that live longer than 1.4 ps. These medians follow whichever modes still carry the heat, so more scattering can raise them.", "By frequency, in steps of 100 cm⁻¹ from zero, the shares of the heat are 58, 16, 11, 4, 4, 2 and 3%, with 3% above 700. By branch, counted from the lowest at each wavevector, the first 6 carry 30, 17, 12, 4, 2 and 2%, and the other 42 together 34%.", "These are the 8 modes with the largest shares of the heat on this mesh of 550 wavevectors, each with its number of equivalent wavevectors, its frequency, speed and lifetime, and their joint share: branch 1 at q = (0, 1/5, 0), ×2, 23 cm⁻¹, 3.3 km/s, 95 ps, 9.8%; branch 1 at q = (0, 1/5, 1/5), ×4, 39 cm⁻¹, 4.1 km/s, 14 ps, 4.0%; branch 2 at q = (0, 0, 1/5), ×2, 32 cm⁻¹, 4.5 km/s, 16 ps, 3.2%; branch 1 at q = (1/11, 0, 0), ×2, 28 cm⁻¹, 3.5 km/s, 18 ps, 2.6%; branch 2 at q = (1/11, 1/5, 1/5), ×8, 54 cm⁻¹, 4.0 km/s, 4.3 ps, 2.2%; branch 1 at q = (0, 2/5, 1/5), ×4, 54 cm⁻¹, 3.4 km/s, 13 ps, 2.2%; branch 3 at q = (1/11, 0, 0), ×2, 60 cm⁻¹, 7.1 km/s, 2.9 ps, 1.8%; branch 3 at q = (1/11, 0, 1/5), ×4, 86 cm⁻¹, 7.6 km/s, 1.4 ps, 1.6%. The modes nearest Γ also stand for the longer waves that the mesh misses, so their shares, and those of the lowest frequencies, depend on the mesh. The four-phonon rates are sampled at random, so the lifetime and share of a mode that is scattered mostly that way can be far off.", "It would be 34% higher without four-phonon scattering, the same with one isotope of each element, and the same by relaxation times, which treat every collision as resisting the flow. Tunnelling between modes gives 41% of it, or 1.1 W/(m K), which is left out of the shares of the heat above. Our own correction for the longest sound waves, which phono3py's mesh samples poorly, gives 8% of the conductivity. In grains of 100 nm, whose walls scatter every phonon, it is 2.33 W/(m K), or 89% as much. That includes 1.1 W/(m K) of tunnelling, which was calculated again with the walls' scattering added to the modes' widths. Of the heat in those grains, tunnelling aside, half is carried below 106 cm⁻¹ and nine tenths below 488, and the lowest three branches carry 50%. With tunnelling, the conductivity within such a grain is 2.31 W/(m K) along a, 1.98 along b and 2.68 along c. Tunnelling isn't calculated again for the mean values without four-phonon scattering and with one isotope of each element, but is held at 1.1 W/(m K).", "By the fitted force constants, the lowest optical mode at Γ is 90 cm⁻¹, with 71% of its kinetic energy on O (56% on O3 and 11% on O2) and 29% on Ga; and the lowest mode of the waves that double the cell, at q = (0, 0, 1/2), is 59 cm⁻¹, moving the atoms mostly along b, with 49% of its kinetic energy on Ga, 26% on O (12% on O3 and 10% on O2) and 25% on Ge. A mode can be low because its atoms are heavy, so these shares needn't show which atom is held most loosely.", "At 600 K its phonons are strongly damped. Heat then also shifts their frequencies, which is left out, and can change the value by a third or more.", "A separate calculation of its harmonic spectrum, by frozen waves, found no imaginary mode at its own wavevectors."]}, "run_times": {"this_property": ["Drawing of randomly displaced supercells: 2 s on 4 vCPUs (AMD EPYC).", "r²SCAN single point, 80 runs: from 8 s (48 atoms, 12 k-points) to 21 s (64 atoms, 2×2×2 k-mesh) on 16 vCPUs (AMD EPYC), summing to 16 min.", "r²SCAN single point, 10 runs: from 22 s to 35 s (both of those: 64 atoms, 6 k-points) on 4 vCPUs, summing to 4.6 min.", "r²SCAN DFPT permittivity and Born charges with their ground state (16 atoms, 81 k-points, further k-points of its own for the field's response): 11 s on 16 vCPUs (AMD EPYC).", "phono3py and FourPhonon, phonon Boltzmann transport with three-phonon scattering and randomly sampled four-phonon processes, after a fit of force constants to given forces (16 atoms, 550 three-phonon q-points): 4.0 min on 16 vCPUs (AMD EPYC).", "Together these used 5.6 vCPU-hours."]}}